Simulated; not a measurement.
{"formula": "K2CuVS4", "space_group": "Fddd", "property": "Seebeck coefficient against doping and temperature", "of": {"carriers": "holes"}, "method": {"name": "Boltzmann equation at a constant relaxation time, on r²SCAN's bands with spin–orbit coupling and without rVV10", "program": "The DFT code and BoltzTraP2 26.3.1", "known_error": "In our only tests with gaps over 1 eV in r²SCAN, on three oxides and TiCoSb, whose gaps reach 2.2 eV, it fell short of all 14 measured coefficients, typically by a third. Our checks add no k-points between the lines that a note describes, so a value can occasionally be off by several times what they show, above all where many bands cross near an edge, as in a supercell."}, "notes": ["Each mass is that of one parabolic band with as many holes and the same conductivity or Seebeck coefficient. Those are of the holes alone, and count the undoped crystal's own among them.", "While one sign of carrier conducts, the coefficient depends on how the relaxation time changes with energy, and not on its length. The second set of values has scattering in proportion to the density of states, which in doped crystals missed measurements by more, nearly always falling short, and sometimes had the wrong sign.", "Doping only moves the Fermi level in the static crystal's bands, which is crude at 10²¹ per cm³. Phonon drag and polarons are left out, and whether the crystal can be so doped or so heated isn't calculated.", "The remaining notes are on the crystal's structure and ground state.", "r²SCAN+rVV10 puts Cu's and Ag's filled d levels too high, so such a compound's gap is typically 0.6 to 1.1 eV too narrow, and can close."], "caution": "Some of these results are doubtful; see the notes after them.", "values": {"net_doping_per_cm3": [1e+18, 1e+19, 1e+20, 1e+21], "seebeck_coefficient_microvolt_per_K": {"300 K": [671, 473, 277, 105], "600 K": [752, 554, 357, 168], "900 K": [777, 596, 398, 203]}, "seebeck_coefficient_with_scattering_by_density_of_states_microvolt_per_K": {"300 K": [625, 427, 232, 80], "600 K": [714, 516, 320, 138], "900 K": [747, 565, 367, 177]}, "seebeck_coefficient_by_axis_microvolt_per_K": {"a": {"300 K": [681, 483, 288, 118], "600 K": [764, 566, 369, 177], "900 K": [792, 606, 408, 212]}, "b": {"300 K": [646, 447, 249, 52], "600 K": [705, 506, 308, 116], "900 K": [696, 543, 345, 149]}, "c": {"300 K": [636, 438, 242, 63], "600 K": [706, 508, 310, 121], "900 K": [721, 549, 351, 157]}}, "conductivity_over_relaxation_time_1e18_per_ohm_m_s": {"300 K": [0.014, 0.14, 1.4, 12], "600 K": [0.012, 0.12, 1.2, 11], "900 K": [0.011, 0.1, 1.0, 9.7]}, "conductivity_over_relaxation_time_by_axis_1e18_per_ohm_m_s": {"a": {"300 K": [0.031, 0.31, 3.1, 29], "600 K": [0.028, 0.28, 2.8, 27], "900 K": [0.027, 0.26, 2.6, 25]}, "b": {"300 K": [0.0096, 0.095, 0.93, 5.9], "600 K": [0.0059, 0.059, 0.57, 4.3], "900 K": [0.0042, 0.04, 0.4, 3.2]}, "c": {"300 K": [0.0023, 0.022, 0.21, 1.3], "600 K": [0.0014, 0.014, 0.13, 0.99], "900 K": [0.00098, 0.0095, 0.093, 0.77]}}, "undoped_seebeck_coefficient_microvolt_per_K": {"600 K": 326, "900 K": 301}, "undoped_seebeck_coefficient_with_scattering_by_density_of_states_microvolt_per_K": {"600 K": 328, "900 K": 306}, "undoped_seebeck_coefficient_by_axis_microvolt_per_K": {"a": {"600 K": 556, "900 K": 465}, "b": {"600 K": -293, "900 K": -219}, "c": {"600 K": null, "900 K": null}}, "undoped_conductivity_over_relaxation_time_1e18_per_ohm_m_s": {"600 K": 1.3e-05, "900 K": 0.002}, "undoped_conductivity_over_relaxation_time_by_axis_1e18_per_ohm_m_s": {"a": {"600 K": 2.7e-05, "900 K": 0.0045}, "b": {"600 K": 9.8e-06, "900 K": 0.0013}, "c": {"600 K": 1.5e-06, "900 K": 0.00022}}, "undoped_carriers_of_each_sign_per_cm3": {"600 K": 660000000000000.0, "900 K": 1.3e+17}, "fermi_level_below_the_valence_band_top_eV": {"300 K": [-0.14, -0.08, -0.02, 0.07], "600 K": [-0.34, -0.22, -0.1, 0.05], "900 K": [-0.55, -0.37, -0.19, 0.01]}, "conductivity_mass_in_electron_masses": {"300 K": [2.0, 2.0, 2.0, 2.3], "600 K": [2.4, 2.4, 2.4, 2.6], "900 K": [2.7, 2.7, 2.7, 2.9]}, "seebeck_mass_in_electron_masses": {"300 K": [3.9, 3.9, 3.9, 3.8], "600 K": [3.7, 3.7, 3.7, 3.6], "900 K": [3.4, 3.4, 3.4, 3.3]}, "highest_power_factor_over_relaxation_time_1e10_W_per_m_K2_s": {"300 K": 15, "600 K": 30, "900 K": 40}, "doping_at_that_power_factor_per_cm3": {"300 K": 5e+20, "600 K": 1e+21, "900 K": 1e+21}, "seebeck_coefficient_at_that_power_factor_microvolt_per_K": {"300 K": 157, "600 K": 168, "900 K": 203}, "gap_of_these_bands_eV": 1.43}, "structure": {"origin_choice": 2, "cell": {"a": 5.378, "b": 12.738, "c": 22.366}, "sites": [["K", "16g", 0.125, 0.125, 0.4454], ["Cu", "8a", 0.125, 0.125, 0.125], ["V", "8b", 0.125, 0.125, 0.625], ["S", "32h", 0.1068, 0.2762, 0.9306]], "relaxed_in": "r²SCAN+rVV10", "starting_structure": "a calculated one from the Materials Project"}, "ground_state": {"method": "r²SCAN+rVV10", "program": "dft", "energy_above_hull_meV_per_atom": 0, "magnetic_order": "none"}, "notes_on_the_results": {"notes": ["The undoped crystal's own electrons and holes change the coefficient by 10 μV/K or more up to 10¹⁸ per cm³ at 900 K, and the second set's often at heavier doping and lower temperature too. Those values hang on the gap, and on giving electrons and holes the same relaxation time. r²SCAN usually makes a gap too narrow. HSE06 gives these bands a gap of 2.29 eV.", "The bands have a gap of 1.43 eV, against a gap of 1.44 eV without spin–orbit coupling.", "Within 0.3 eV of their top, the valence bands have maxima at a point near k = (0.49, 0.01, 0.01) (2 valleys), at a point near k = (0.52, 0, 1) (2 valleys, 0.04 eV lower), at a point near k = (0.46, 0.61, 0.01) (4 valleys, 0.14 eV lower) and at the zone-boundary point k = (0.5, 0.5, 0.5) (2 valleys, 0.21 eV lower). Here k is in the reciprocal axes of the conventional cell. Valleys with a barrier of under 15 meV between them count as one. Where two bands cross, the interpolation can make the crossing look like a valley.", "The sums count the calculated bands' states within 1.2 eV of the band edges, with BoltzTraP2's limit on the Fermi function's argument (fd._FD_XMAX) set to 60. For the second set, our script finds the mean squared velocity at each energy in bins of 0.005 meV, on up to eight randomly shifted k-meshes.", "BoltzTraP2 interpolated the bands from 257 k-points that symmetry leaves distinct, and misses further points near the edges by about 1 meV. The crystal's lattice planes lie up to 11.2 Å apart, so each k-point near a band edge was put on a line of 16 across the zone, at right angles to those planes. As a check, the sums were repeated with lines of half as many, and with a Fourier series that is smoother from one line to the next, each time with other random shifts. That changes the given tables of Seebeck coefficients and conductivities by 3% or less, with a coefficient's size taken as at least 86 μV/K and at most 500. Any that it changes by over 5%, or doesn't give, is null, as is an axis's coefficient wherever its conductivity is. So is any mass or power factor that rests on one, or itself changes by over 10%, or whose best doping isn't settled.", "The undoped values hang on the gap, and the coefficient above all on the assumption that electrons and holes have the same relaxation time. At 600 K they hold only for a perfect crystal, since a real one's defects can outnumber so few carriers. At 300 K so few carriers cross the gap that they aren't given.", "The values without an axis are for grains of all orientations side by side. It can conduct under 5% as well along c as it does at best, so the coefficient there is of little use, and a few carriers of the other sign can set it.", "The highest power factor is sought among the dopings of 10¹⁷ to 10²¹ per cm³ that give the coefficient the carriers' own sign, and leave the Fermi level within 0.5 eV of the gap. At 600 and 900 K it is still rising at one of those limits."]}, "run_times": {"this_property": ["r²SCAN single point (16 atoms, 30 k-points): 10 s on 4 vCPUs (AMD EPYC).", "r²SCAN single point (16 atoms, 160 k-points): 11 s on 16 vCPUs (AMD EPYC).", "r²SCAN single point with band energies (16 atoms, 30 k-points, bands at 43 k-points): 10 s on 16 vCPUs (AMD EPYC).", "r²SCAN single point with band energies, 2 runs (16 atoms, 30 k-points): 21 s (bands at 28 k-points) and 23 s (bands at 30 k-points) on 4 vCPUs (AMD EPYC).", "r²SCAN+SOC single point with band energies, 2 runs (16 atoms, 30 k-points): 20 s (bands at 37 k-points) and 51 s (bands at 94 k-points) on 16 vCPUs (AMD EPYC).", "r²SCAN+SOC single point with band energies (16 atoms, 30 k-points, bands at 172 k-points): 2.8 min on 16 vCPUs (Intel Xeon).", "BoltzTraP2, band interpolation and Boltzmann transport, 3 runs (16 atoms, 16 bands): from 14 s (136 irreducible k-points) to 19 s (257 irreducible k-points) on 4 vCPUs (AMD EPYC), summing to 48 s.", "BoltzTraP2, band interpolation and search for valleys (16 atoms, 16 bands, 91 irreducible k-points): 4 s on 4 vCPUs (Intel Xeon).", "Together these used 76 vCPU-minutes."]}}